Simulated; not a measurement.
{"step": "CHCCHCCCH* → CHCCCHCC* + H*", "face": "Ru(10-11)", "about": "Part of a network of reactions for the thermal atomic layer deposition of Ru on itself. The slab was cut from the crystal at rev-vdW-DF2's lattice (a = 2.711, c = 4.276 Å), and is 6.5 Å thick, with its lowest 50% of atoms held. In rev-vdW-DF2 its surface energy is 10% above that of the lowest face that was tried, (0001). In rev-vdW-DF2's tests of this slab with Cl, CO and an adatom, a finer k-mesh than the energies' moved an energy of adsorption by up to 0.02 eV (1.0%), a wider cell (where the site was the same) by 0.008 eV (0.4%), and more held layers by 0.09 eV (4.8%), where the percentages are of those energies' mean size.", "method": "Plane-wave PAW DFT in our DFT code. rev-vdW-DF2 made the structures and vibrations, from starts that learned potentials proposed, and r²SCAN+rVV10, optB88-vdW and RPBE are single points on those structures. optB88-vdW is close kin to rev-vdW-DF2, so their agreement shows little, and RPBE has no dispersion, so it binds large fragments too weakly. A star marks what is adsorbed. Each fragment is alone in its cell on a clean face, where a film that grows is crowded and rough. Energies are electronic, with no zero-point energy unless they say so. The slab is Ru56, with its lowest 28 atoms held, in a cell of 0.93 nm² by 22.5 Å, with a dipole correction. Its k-mesh is 2×2 shifted for structures and 3×3 for energies, which are extrapolated from a Gaussian smearing of 0.2 eV. Each energy had a search for lower electronic states. rev-vdW-DF2's also tested for a magnet, and the other methods have spin only where it found one. Wavenumbers are with the slab held still, so by the reduced mass the stretch of a bond to one of its atoms is too low, by up to about half where that atom is much the lighter. Reactants and products are each at their lowest found, and apart, from runs that aren't among those timed here. Atoms count as bonded within 1.22 times the sum of their covalent radii plus 0.1 Å, and hollows of different stacking aren't told apart.", "search": "The learned potential PET-MAD began 18 scans and 40 guesses with the bonds half made, and refined the lowest, which it also tried at 24 other places. Another learned potential climbed from 32 copies of the lowest tops. DFT tried 2 of the lowest paths, and a lower one may exist. Moves between sites and conformers are taken to be faster than the step. One calculator jumped between all these structures, which is the likely cause of any warning on its trajectory's energy.", "known_errors": ["Against 15 barriers of small molecules on Ru, Rh, Ir and NiAl, derived from measurements (three are those of functionals that match molecular beams, one of them RPBE), the mean absolute error was 0.41 eV (46% of the mean size) in rev-vdW-DF2, 0.50 (55%) in r²SCAN+rVV10, 0.35 (39%) in optB88-vdW and 0.16 (18%) in RPBE. On average rev-vdW-DF2 put the 7 from the gas 0.56 eV (77%) too low, the 5 splittings on the surface 0.29 eV (31%) too low and the 3 recombinations 0.28 eV (22%) too high. In rev-vdW-DF2, 29 differences between them of over 0.2 eV (0.87 on average) were 58% off, and 86% had the right sign. So rev-vdW-DF2 missed our pass mark (0.2 eV and 25%, with differences under 50% off and 85% right in sign). RPBE met it. Trends between faces are barely tested. No measured case had a halogen, a precursor or a large ligand, or was on Mo or a silicide.", "A random 162 steps were searched again on PET-MAD alone, about three times as hard and from another seed. In rev-vdW-DF2 its top was over 0.1 eV lower (about 14% of a typical barrier) in 24, and that much higher in 11. Only 10 of the lower ones were converged saddles that lead to the products, and those were at most 0.5 eV lower.", "As a test of the program alone, VASP made r²SCAN+rVV10 single points on the same structures for 1099 steps of smaller fragments without spin. Its barriers differed from our DFT code's by a mean 0.004 eV (0.6% of their mean size), and by at most 0.03."], "outcome": "The top is a saddle that was converged on DFT's forces, with a negative curvature along its mode. DFT relaxations from its two sides gave the structures before and after it. Those could stop at 0.05 eV/Å, so either may be a shelf and no true minimum.", "top_above_the_reactants_eV": {"rev-vdW-DF2": 0.78, "r²SCAN+rVV10": 0.74, "optB88-vdW": 0.86, "RPBE": 0.84, "range": "0.12 eV, 15% of their mean size (0.12 eV without RPBE)"}, "reaction_energy_eV": {"rev-vdW-DF2": -0.06, "r²SCAN+rVV10": -0.15, "optB88-vdW": 0.01, "RPBE": -0.07, "range": "0.16 eV, of values near zero (0.16 eV without RPBE)", "signs": "too near zero to tell"}, "rates": {"about": "By transition-state theory, at kT/h over the highest in free energy of the top and the two sides, with no tunnelling, diffusion or count of equivalent paths. Where two fragments meet, a constant is per site, and is to be multiplied by both coverages. The adsorbate's atoms vibrate harmonically on a rigid slab, with imaginary modes and those under 50 cm⁻¹ raised to that, which understates the entropy of what is loosely bound.", "°C": [200, 300, 400], "forward": {"rev-vdW-DF2_zero_point_change_to_the_top_eV": -0.14, "rev-vdW-DF2_prefactor_over_the_top_at_300_°C_per_s": "1.3e+13", "log10_rate_constant_per_s": {"rev-vdW-DF2": [6.2, 7.4, 8.3], "r²SCAN+rVV10": [6.6, 7.8, 8.7], "optB88-vdW": [5.3, 6.7, 7.7], "RPBE": [5.6, 7.0, 7.9], "range": [1.3, 1.1, 1.0], "range_without_RPBE": [1.3, 1.1, 1.0]}}, "backward": {"rev-vdW-DF2_zero_point_change_to_the_top_eV": -0.01, "rev-vdW-DF2_prefactor_over_the_top_at_300_°C_per_s": "8.2e+12", "log10_rate_constant_per_s": {"rev-vdW-DF2": [4.0, 5.6, 6.7], "r²SCAN+rVV10": [3.6, 5.2, 6.4], "optB88-vdW": [3.9, 5.5, 6.6], "RPBE": [3.4, 5.1, 6.3], "range": [0.6, 0.5, 0.4], "range_without_RPBE": [0.4, 0.4, 0.3]}}}, "in_rev-vdW-DF2": {"apart": {"CHCCHCCCH*": "C to 2 Ru (×5); C to 1 Ru", "CHCCCHCC*": "C to 4 Ru; C to 2 Ru (×4); C to 1 Ru", "H*": "H to 3 Ru"}, "along_the_path": {"before": {"eV_against_the_top_on_the_structures_mesh": -0.81, "parting_C8–H9_Å": 1.1, "bonded": "C to 2 Ru (×5); C to 1 Ru"}, "top": {"eV_against_the_top_on_the_structures_mesh": 0.0, "parting_C8–H9_Å": 1.54, "bonded": "C to 2 Ru (×4); C to 1 Ru; C to 4 Ru; H to 1 Ru"}, "after": {"eV_against_the_top_on_the_structures_mesh": -0.72, "parting_C8–H9_Å": 3.07, "bonded": "C to 2 Ru (×4); C to 1 Ru; C to 4 Ru; H to 3 Ru"}}, "at_the_top": {"bonds_to_the_slab_Å": {"C1–Ru(s)": [2.08, 2.1], "C3–Ru(s)": [2.08, 2.25], "C4–Ru(s)": [2.08, 2.27], "C5–Ru(s)": [2.23], "C7–Ru(s)": [2.06, 2.15], "C8–Ru(s)": [2.03, 2.03, 2.49, 2.52], "H9–Ru(s)": [1.68]}, "own_bonds_Å": {"C1–H2": 1.1, "C1–C3": 1.42, "C3–C4": 1.38, "C4–C5": 1.41, "C5–H6": 1.09, "C5–C7": 1.44, "C7–C8": 1.4}, "bader_charge_e": -1.31, "bader_charges_e": {"C1": -0.29, "H2": 0.07, "C3": -0.24, "C4": -0.26, "C5": -0.01, "H6": 0.08, "C7": -0.29, "C8": -0.35, "H9": -0.03}, "work_function_eV": {"clean": 5.2, "with_it": 4.6}, "d_band_centre_of_the_bonded_atoms_when_clean_eV": -1.38, "largest_move_of_a_slab_atom_Å": 0.14, "wavenumbers_cm-1": "815i 182 250 288 333 362 374 393 409 422 448 483 511 573 612 638 789 825 973 1001 1143 1255 1385 1574 1746 2980 3045", "structure_Å": "C1 0.00 0.00 1.49; H2 -0.48 0.08 2.47; C3 1.40 -0.07 1.31; C4 2.61 0.56 1.55; C5 3.86 0.63 2.20; H6 4.12 0.03 3.07; C7 4.77 1.51 1.52; C8 6.07 1.43 1.02; H9 6.98 2.60 1.45; Ru(s) -0.57 1.44 0.08; Ru(s) -0.68 -1.37 0.07; Ru(s) 2.05 1.41 -0.26; Ru(s) 1.98 -1.32 -0.25; Ru(s) 4.27 -0.03 0.11; Ru(s) 4.24 2.88 0.07; Ru(s) 6.95 2.77 -0.22; Ru(s) 6.89 0.06 -0.23"}}, "run_times": ["a search for a fragment's poses with the learned potential PET-MAD (65 atoms): 451 s on 16 vCPUs (AMD EPYC).", "a search for a step's saddles with the learned potential PET-MAD (65 atoms): 279 s on 16 vCPUs (Intel Xeon).", "rev-vdW-DF2 search for a saddle and its ends in our DFT code, with the learned potential PET-MAD choosing the steps (65 atoms): 1,391 s on 16 vCPUs (Intel Xeon).", "rev-vdW-DF2 relaxation of a slab in our DFT code (56 atoms): 27 s on 16 vCPUs (AMD EPYC).", "rev-vdW-DF2 single point on a slab in our DFT code, with a search for lower electronic states, 3 runs (56 to 65 atoms): 19 to 613 s each on 16 vCPUs (AMD EPYC, Intel Xeon).", "r²SCAN+rVV10 single point on a slab in our DFT code, with a search for lower electronic states, 2 runs (56 to 65 atoms): 134 to 174 s each on 16 vCPUs (AMD EPYC).", "optB88-vdW single point on a slab in our DFT code, with a search for lower electronic states, 2 runs (56 to 65 atoms): 45 to 88 s each on 16 vCPUs (AMD EPYC, Intel Xeon).", "RPBE single point on a slab in our DFT code, with a search for lower electronic states, 2 runs (56 to 65 atoms): 38 to 65 s each on 16 vCPUs (AMD EPYC, Intel Xeon).", "searches for saddles and their ends with a learned potential, and not DFT (65 atoms): 14 s on one shared H100.", "rev-vdW-DF2 force constants of an adsorbate by finite differences in our DFT code, 2 runs (65 atoms): 210 to 436 s each on 16 vCPUs (AMD EPYC, Intel Xeon)."]}